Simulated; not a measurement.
{"series": "Zn(C2H5)2F*, on the clean faces of conductors", "what_changes": "the face", "about": "These values are gathered from the members' own records, and the series may have further members that aren't given here. A pair of members is compared in the methods that have both. The methods disagree on it if two put it in opposite orders, each by more than any stated margin, and it's otherwise too close to tell if one is within that margin. Signs are counted likewise. A percentage is null where the mean size is within the margin. Agreement between methods doesn't show that they're right.", "quantities": [{"quantity": "the energy of Zn(solid) + 4 CH4(g) + HF(g) → Zn(C2H5)2F* + 3.5 H2(g), in eV", "methods_and_checks": ["Plane-wave PAW DFT. rev-vdW-DF2 made the structures and vibrations, from starts that learned potentials proposed, and r²SCAN+rVV10, optB88-vdW and RPBE are single points on those structures. optB88-vdW is close kin to rev-vdW-DF2, so their agreement shows little, and RPBE has no dispersion, so it binds large fragments too weakly. A star marks what is adsorbed. Each fragment is alone in its cell on a clean face, where a film that grows is crowded and rough. Energies are electronic, with no zero-point energy unless they say so. Against 9 binding energies of H, O and small molecules on Ru, Rh and Ir, derived from measurements, the mean absolute error was 0.33 eV (29% of the mean size) in rev-vdW-DF2, 0.49 (43%) in r²SCAN+rVV10, 0.33 (29%) in optB88-vdW and 0.29 (25%) in RPBE. In rev-vdW-DF2, all of them were too strong. RPBE's error is mostly that of NH₃ and two alkanes, which it binds too weakly or not at all. In rev-vdW-DF2, 7 differences between them of over 0.2 eV (0.61 on average) were 25% off, and 100% had the right sign. So rev-vdW-DF2 missed our pass mark (0.2 eV and 25%, with differences under 50% off and 85% right in sign). Trends between faces are barely tested. No measured case had a halogen, a precursor or a large ligand, or was on Mo or a compound. In all 26 whole reactions that were checked against tabulated enthalpies (of metal halides, carbonyls and RuO₄), all four methods put the way from the gaseous precursor to the film too far uphill, by a mean 1.6 to 1.9 eV a molecule (47% to 57% of the mean size). Their spread doesn't show this error, and how it's shared among the steps is unknown."], "members": [{"member": "Mo(110)", "note": "In DFT 4 of its 6 starts didn't stay whole, and the lowest of those became Zn(C2H5)* + C2H5* + F*, so this minimum may be a high and short-lived one, whose energy is no guide to how strongly the face binds it.", "rev-vdW-DF2": 0.98, "r²SCAN+rVV10": 0.95, "optB88-vdW": 0.86, "RPBE": 2.78}, {"member": "Ru(0001)", "note": "In DFT 1 of its 5 starts didn't stay whole, and the lowest of those became Zn(C2H5)F* + C2H5*, so this minimum may be a high and short-lived one, whose energy is no guide to how strongly the face binds it.", "rev-vdW-DF2": 1.57, "r²SCAN+rVV10": 1.26, "optB88-vdW": 1.53, "RPBE": 3.72}, {"member": "W(110)", "note": "In DFT 2 of its 6 starts didn't stay whole, and the lowest of those became Zn(C2H5)* + C2H5* + F*, so this minimum may be a high and short-lived one, whose energy is no guide to how strongly the face binds it.", "rev-vdW-DF2": 0.94, "r²SCAN+rVV10": 0.87, "optB88-vdW": 0.82, "RPBE": 2.54}], "agreement": {"margin": 0.05, "all methods but RPBE": {"on_each_member's_sign": {"agree": 3, "disagree": 0}, "on_each_pair's_order": {"agree": 2, "disagree": 0, "too_close_to_tell": 1}}, "all methods": {"on_each_member's_sign": {"agree": 3, "disagree": 0}, "on_each_pair's_order": {"agree": 2, "disagree": 0, "too_close_to_tell": 1}}, "r²SCAN+rVV10 against rev-vdW-DF2": {"on_each_member's_sign": {"agree": 3, "disagree": 0}, "on_each_pair's_order": {"agree": 2, "disagree": 0, "too_close_to_tell": 1}, "mean_difference": -0.137, "mean_absolute_difference_as_percent_of_the_mean_size": 11.7, "mean_absolute_difference_in_changes_between_members_as_percent_of_their_mean_size": 44.4}, "optB88-vdW against rev-vdW-DF2": {"on_each_member's_sign": {"agree": 3, "disagree": 0}, "on_each_pair's_order": {"agree": 2, "disagree": 0, "too_close_to_tell": 1}, "mean_difference": -0.0933, "mean_absolute_difference_as_percent_of_the_mean_size": 8.0, "mean_absolute_difference_in_changes_between_members_as_percent_of_their_mean_size": 12.7}, "RPBE against rev-vdW-DF2": {"on_each_member's_sign": {"agree": 3, "disagree": 0}, "on_each_pair's_order": {"agree": 2, "disagree": 0, "too_close_to_tell": 1}, "mean_difference": 1.85, "mean_absolute_difference_as_percent_of_the_mean_size": 159.0, "mean_absolute_difference_in_changes_between_members_as_percent_of_their_mean_size": 87.3}}}]}